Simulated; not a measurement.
{"formula": "Ba3(CO3)Cl4", "space_group": "Pnma", "property": "electronic permittivity and Born charges", "method": {"name": "HSE06 perturbation theory, with the ions held, on the structure from r²SCAN", "program": "dft", "known_error": "In our tests of HSE06 on 19 crystals without moments, the electronic permittivity was typically 2% from the measured one, and at worst 35% too low."}, "notes": ["The indices and the reflectance, at normal incidence, hold well below the gap and above the vibrations, and the polarisability is by Clausius and Mossotti's relation. A single permittivity is a mean over directions, and the single index and the reflectance follow from the mean electronic permittivity. The principal indices are listed lowest first, and the birefringence is their spread.", "Tensors have x along a and y in the plane of a and b, and a Born tensor is that of the atom at its site's listed position, with a row for each direction of the field. An element's sites are numbered in the structure's order.", "The structure's stability wasn't tested in HSE06.", "The remaining notes are on the crystal's structure and ground state.", "The gap in r²SCAN is typically 20 to 30% too narrow, by our tests."], "structure": {"cell": {"a": 8.411, "b": 9.557, "c": 12.472}, "sites": [["Ba", "4c", 0.045, 0.25, 0.0354], ["Ba", "8d", 0.0501, 0.5075, 0.3195], ["C", "4c", 0.2775, 0.25, 0.2887], ["O", "4c", 0.1403, 0.25, 0.2437], ["O", "8d", 0.1573, 0.6324, 0.8137], ["Cl", "4c", 0.1617, 0.25, 0.7965], ["Cl", "4c", 0.4514, 0.25, 0.0143], ["Cl", "8d", 0.1952, 0.5409, 0.08]], "relaxed_in": "r²SCAN", "starting_structure": "a calculated one from the Materials Project"}, "values": {"electronic_permittivity": 2.92, "refractive_index": 1.71, "principal_refractive_indices": [1.684, 1.716, 1.728], "birefringence": 0.044, "reflectance_below_the_gap": 0.069, "electronic_polarisability_Å3_per_formula_unit": 23.4, "electronic_permittivity_tensor": [[2.94, 0, 0], [0, 2.98, 0], [0, 0, 2.83]], "born_charges_e": [{"site": "Ba1", "mean": 2.63, "tensor": [[2.58, 0, -0.02], [0, 2.51, 0], [-0.01, 0, 2.8]]}, {"site": "Ba2", "mean": 2.69, "tensor": [[2.75, -0.1, -0.09], [-0.07, 2.81, 0.19], [-0.12, 0.06, 2.52]]}, {"site": "C", "mean": 2.19, "tensor": [[2.66, 0, 1.19], [0, 3.11, 0], [1.04, 0, 0.8]]}, {"site": "O1", "mean": -1.69, "tensor": [[-2.18, 0, -0.67], [0, -1.51, 0], [-0.58, 0, -1.38]]}, {"site": "O2", "mean": -1.66, "tensor": [[-1.7, -0.44, 0.29], [-0.4, -2.19, 0.1], [0.23, 0.09, -1.09]]}, {"site": "Cl1", "mean": -1.31, "tensor": [[-1.33, 0, -0.11], [0, -1.39, 0], [-0.13, 0, -1.21]]}, {"site": "Cl2", "mean": -1.3, "tensor": [[-1.07, 0, -0.1], [0, -1.48, 0], [-0.07, 0, -1.35]]}, {"site": "Cl3", "mean": -1.29, "tensor": [[-1.38, 0.06, -0.05], [0.07, -1.23, 0.07], [-0.08, 0.03, -1.26]]}]}, "ground_state": {"method": "r²SCAN", "program": "dft", "energy_above_hull_meV_per_atom": 0, "magnetic_order": "none"}, "run_times": {"this_property": ["HSE06 single point (44 atoms, 4 k-points): 37 s on 16 vCPUs (Intel Xeon).", "HSE06 DFPT permittivity and Born charges with their ground state (44 atoms, 4 k-points, further k-points of its own for the field's response): 2.7 min on 32 vCPUs (Intel Xeon).", "Together these used 96 vCPU-minutes."]}}